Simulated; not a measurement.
{"step": "MoO2F* → MoOF* + O*", "face": "Mo(110)", "about": "Part of a network of reactions for the thermal atomic layer deposition of Mo on itself. The slab was cut from the crystal at rev-vdW-DF2's lattice (a = 3.149 Å), and is 6.7 Å thick, with its lowest 50% of atoms held. In rev-vdW-DF2's tests of this slab with Cl, CO and an adatom, a finer k-mesh than the energies' moved an energy of adsorption by up to 0.03 eV (1.5%), a wider cell (where the site was the same) by 0.02 eV (0.8%), and more held layers by 0.02 eV (0.9%), where the percentages are of those energies' mean size. ", "method": "Plane-wave PAW DFT in our DFT code. rev-vdW-DF2 made the structures and vibrations, from starts that learned potentials proposed, and r²SCAN+rVV10, optB88-vdW and RPBE are single points on those structures. optB88-vdW is close kin to rev-vdW-DF2, so their agreement shows little, and RPBE has no dispersion, so it binds large fragments too weakly. A star marks what is adsorbed. Each fragment is alone in its cell on a clean face, where a film that grows is crowded and rough. Energies are electronic, with no zero-point energy unless they say so. The slab is Mo64, with its lowest 32 atoms held, in a cell of 1.12 nm² by 22.5 Å, with a dipole correction. Its k-mesh is 2×2 shifted for structures and 3×3 for energies, which are extrapolated from a Gaussian smearing of 0.2 eV. Each energy had a search for lower electronic states. rev-vdW-DF2's also tested for a magnet, and the other methods have spin only where it found one. Wavenumbers are with the slab held still, so by the reduced mass the stretch of a bond to one of its atoms is too low, by up to about half where that atom is much the lighter. Reactants and products are each at their lowest found, and apart, from runs that aren't among those timed here. Atoms count as bonded within 1.22 times the sum of their covalent radii plus 0.1 Å, and hollows of different stacking aren't told apart.", "search": "The learned potential PET-MAD began 18 scans and 40 guesses with the bonds half made, and refined the lowest, which it also tried at 24 other places. Another learned potential climbed from 32 copies of the lowest tops. DFT tried 2 of the lowest paths, and a lower one may exist. Moves between sites and conformers are taken to be faster than the step. One calculator jumped between all these structures, which is the likely cause of any warning on its trajectory's energy.", "known_errors": ["Against 15 barriers of small molecules on Ru, Rh, Ir and NiAl, derived from measurements (three are those of functionals that match molecular beams, one of them RPBE), the mean absolute error was 0.41 eV (46% of the mean size) in rev-vdW-DF2, 0.50 (55%) in r²SCAN+rVV10, 0.35 (39%) in optB88-vdW and 0.16 (18%) in RPBE. On average rev-vdW-DF2 put the 7 from the gas 0.56 eV (77%) too low, the 5 splittings on the surface 0.29 eV (31%) too low and the 3 recombinations 0.28 eV (22%) too high. In rev-vdW-DF2, 29 differences between them of over 0.2 eV (0.87 on average) were 58% off, and 86% had the right sign. So rev-vdW-DF2 missed our pass mark (0.2 eV and 25%, with differences under 50% off and 85% right in sign). RPBE met it. Trends between faces are barely tested. No measured case had a halogen, a precursor or a large ligand, or was on Mo or a silicide.", "In all 26 whole reactions that were checked against tabulated enthalpies (of metal halides, carbonyls and RuO₄), all four methods put the way from the gaseous precursor to the film too far uphill, by a mean 1.6 to 1.9 eV a molecule (47% to 57% of the mean size). Their spread doesn't show this error, and how it's shared among the steps is unknown.", "A random 162 steps were searched again on PET-MAD alone, about three times as hard and from another seed. In rev-vdW-DF2 its top was over 0.1 eV lower (about 14% of a typical barrier) in 24, and that much higher in 11. Only 10 of the lower ones were converged saddles that lead to the products, and those were at most 0.5 eV lower.", "As a test of the program alone, VASP made r²SCAN+rVV10 single points on the same structures for 1099 steps of smaller fragments without spin. Its barriers differed from our DFT code's by a mean 0.004 eV (0.6% of their mean size), and by at most 0.03."], "outcome": "The top is a saddle that was converged on DFT's forces, with a negative curvature along its mode. DFT relaxations from its two sides gave the structures before and after it. Those could stop at 0.05 eV/Å, so either may be a shelf and no true minimum.", "top_above_the_reactants_eV": {"rev-vdW-DF2": 0.25, "r²SCAN+rVV10": 0.22, "optB88-vdW": 0.22, "RPBE": 0.2, "range": "0.05 eV, 22% of their mean size (0.03 eV without RPBE)"}, "reaction_energy_eV": {"rev-vdW-DF2": -0.43, "r²SCAN+rVV10": -0.43, "optB88-vdW": -0.46, "RPBE": -0.49, "range": "0.06 eV, 13% of their mean size (0.03 eV without RPBE)", "signs": "agree"}, "rates": {"about": "By transition-state theory, at kT/h over the highest in free energy of the top and the two sides, with no tunnelling, diffusion or count of equivalent paths. Where two fragments meet, a constant is per site, and is to be multiplied by both coverages. The adsorbate's atoms vibrate harmonically on a rigid slab, with imaginary modes and those under 50 cm⁻¹ raised to that, which understates the entropy of what is loosely bound.", "°C": [200, 300, 400], "forward": {"rev-vdW-DF2_zero_point_change_to_the_top_eV": -0.01, "rev-vdW-DF2_prefactor_over_the_top_at_300_°C_per_s": "3.7e+12", "log10_rate_constant_per_s": {"rev-vdW-DF2": [10.0, 10.4, 10.8], "r²SCAN+rVV10": [10.3, 10.7, 11.0], "optB88-vdW": [10.3, 10.7, 11.0], "RPBE": [10.5, 10.9, 11.1], "range": [0.5, 0.5, 0.3], "range_without_RPBE": [0.3, 0.3, 0.2]}}, "backward": {"rev-vdW-DF2_zero_point_change_to_the_top_eV": -0.02, "rev-vdW-DF2_prefactor_over_the_top_at_300_°C_per_s": "5.9e+12", "log10_rate_constant_per_s": {"rev-vdW-DF2": [5.7, 7.0, 7.9], "r²SCAN+rVV10": [5.9, 7.2, 8.0], "optB88-vdW": [5.8, 7.0, 7.9], "RPBE": [5.6, 6.9, 7.8], "range": [0.3, 0.3, 0.2], "range_without_RPBE": [0.2, 0.2, 0.1]}}}, "in_rev-vdW-DF2": {"apart": {"MoO2F*": "Mo to 4 Mo; O to 3 Mo (×2)", "MoOF*": "Mo to 4 Mo; O to 3 Mo", "O*": "O to 3 Mo"}, "along_the_path": {"before": {"eV_against_the_top_on_the_structures_mesh": -0.23, "parting_Mo1–O3_Å": 2.16, "bonded": "Mo to 4 Mo; O to 3 Mo (×2)"}, "top": {"eV_against_the_top_on_the_structures_mesh": 0.0, "parting_Mo1–O3_Å": 2.97, "bonded": "Mo to 4 Mo; O to 3 Mo (×2)"}, "after": {"eV_against_the_top_on_the_structures_mesh": -0.63, "parting_Mo1–O3_Å": 3.52, "bonded": "Mo to 4 Mo; O to 3 Mo (×2)"}}, "at_the_top": {"bonds_to_the_slab_Å": {"Mo1–Mo(s)": [2.47, 2.55, 2.82, 3.06], "O3–Mo(s)": [1.96, 2.03, 2.4], "O4–Mo(s)": [2.13, 2.13, 2.16]}, "own_bonds_Å": {"Mo1–F2": 1.88, "Mo1–O4": 2.02}, "bader_charge_e": -1.93, "bader_charges_e": {"Mo1": 0.89, "F2": -0.63, "O3": -1.06, "O4": -1.13}, "work_function_eV": {"clean": 4.84, "with_it": 5.14}, "d_band_centre_of_the_bonded_atoms_when_clean_eV": -0.21, "largest_move_of_a_slab_atom_Å": 0.14, "wavenumbers_cm-1": "163i 50 96 124 167 193 334 400 407 474 483 629", "structure_Å": "Mo1 0.00 0.00 1.98; F2 -0.22 0.93 3.60; O3 -0.87 2.75 1.26; O4 0.26 -1.91 1.36; Mo(s) 1.79 -1.12 0.11; Mo(s) 0.80 1.44 0.13; Mo(s) -1.14 -1.09 -0.02; Mo(s) -1.95 1.45 0.12; Mo(s) -0.07 4.09 0.07; Mo(s) -0.03 -3.63 0.09"}}, "run_times": ["a search for a fragment's poses with the learned potential PET-MAD (68 atoms): 347 s on 16 vCPUs (AMD EPYC).", "a search for a step's saddles with the learned potential PET-MAD (68 atoms): 516 s on 16 vCPUs (AMD EPYC).", "rev-vdW-DF2 search for a saddle and its ends in our DFT code, with the learned potential PET-MAD choosing the steps (68 atoms): 928 s on 16 vCPUs (AMD EPYC).", "rev-vdW-DF2 relaxation of a slab in our DFT code (64 atoms): 29 s on 16 vCPUs (AMD EPYC).", "rev-vdW-DF2 single point on a slab in our DFT code, with a search for lower electronic states, 3 runs (64 to 68 atoms): 19 to 380 s each on 16 vCPUs (AMD EPYC).", "r²SCAN+rVV10 single point on a slab in our DFT code, with a search for lower electronic states, 2 runs (64 to 68 atoms): 123 to 149 s each on 16 vCPUs (AMD EPYC).", "optB88-vdW single point on a slab in our DFT code, with a search for lower electronic states, 2 runs (64 to 68 atoms): 37 to 63 s each on 16 vCPUs (AMD EPYC).", "RPBE single point on a slab in our DFT code, with a search for lower electronic states, 2 runs (64 to 68 atoms): 32 to 44 s each on 16 vCPUs (AMD EPYC).", "searches for saddles and their ends with a learned potential, and not DFT (68 atoms): 11 s on one shared H100.", "rev-vdW-DF2 force constants of an adsorbate by finite differences in our DFT code (68 atoms): 277 s on 16 vCPUs (AMD EPYC)."]}